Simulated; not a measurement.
{"step": "Al(CH3)2Cl* → Al(CH3)Cl* + CH3*", "covered_by": "Cl*, 12 in the cell, or 8.6 a nm²", "face": "Al₃Ta(110)", "about": "Part of a network of reactions for the thermal atomic layer deposition of Al3Ta on itself. The slab was cut from the crystal at rev-vdW-DF2's lattice (a = 3.846, c = 8.550 Å), and is 8.1 Å thick, with its lowest 57% of atoms held and Al outermost. In rev-vdW-DF2 it had the lowest surface energy of 23 endings of 9 low-index faces that aren't polar, each in its smallest cell, at chemical potentials midway between those of the film's equilibria with its two neighbouring solids. In rev-vdW-DF2's tests of this slab with Cl, CO and an adatom, a finer k-mesh than the energies' moved an energy of adsorption by up to 0.01 eV (0.7%), a wider cell (where the site was the same) by 0.01 eV (0.6%), and more held layers by 0.04 eV (2.3%), where the percentages are of those energies' mean size.", "method": "Plane-wave PAW DFT in our DFT code. rev-vdW-DF2 made the structures and vibrations, from starts that learned potentials proposed, and r²SCAN+rVV10, optB88-vdW and RPBE are single points on those structures. optB88-vdW is close kin to rev-vdW-DF2, so their agreement shows little. RPBE has no dispersion, so it binds large fragments too weakly, to the slab and to each other. A star marks what is adsorbed. Energies are electronic, with no zero-point energy unless they say so. PET-MAD ran with D3 dispersion. The slab is Al66Ta18, with its lowest 48 atoms held, in a cell of 1.40 nm² by 25 Å, with a dipole correction. Its k-mesh is 2×2 shifted for structures and 3×3 for energies, which are extrapolated from a Gaussian smearing of 0.2 eV. Each energy had a search for lower electronic states. rev-vdW-DF2's also tested for a magnet, and the other methods have spin only where it found one. In a bond or a structure the slab's atoms are marked (s) and the layer's (l), and z is from the slab's highest atom under the layer alone. Atoms count as bonded within 1.22 times the sum of their covalent radii plus 0.1 Å, and hollows of different stacking aren't told apart. Wavenumbers are with the slab held still, so by the reduced mass the stretch of a bond to one of its atoms is too low, by up to about half where that atom is much the lighter. The layer is held still too, so the stretch of a heavy atom's bond to one of its light atoms can be several times too low. The layer's copies are spectators, and whatever the equation names is added to them. Every structure has that same count, which stay whole on the slab but are arranged anew, and its energy is taken against the layer alone, as its own search arranged it, which needn't be the lowest way. What is added can squeeze the spectators into the rest of a small cell, which can cost more than on a wide face at this coverage. Only a metal atom that is added, bare or in a complex, may bond to spectators, and not if one of its ligands is their like. Any other bond to one counts as another species, and so as another step. Whether such a layer would form, or last at a process's temperature, isn't tested here. Each reactant and product is at its lowest found, in a cell of its own with the whole layer. But Al(CH3)2Cl* was sought by landing the free molecule, so a lower form may lie behind a barrier. A path may pass through such a form, and the values still count from the given one.", "the_layer_alone_in_rev-vdW-DF2": {"copies_by_their_bonds": {"Cl to 2 Al": 7, "Cl to 2 Al and 1 Ta": 3, "Cl to 1 Al": 2}, "it_rebuilds_the_face": "It moves atoms of the slab by up to about 1.6 Å."}, "search": "The learned potential PET-MAD began 18 scans and 40 guesses with the bonds half made, tried tops in 64 further arrangements of the spectators, and refined the lowest. A further search put DFT's top on the clean face among the spectators. DFT tried only the lowest few paths, and a lower one may exist. Moves between sites, of the spectators too, are taken to be faster than the step.", "known_errors": ["Against 15 barriers of small molecules on Ru, Rh, Ir and NiAl, derived from measurements (three are those of functionals that match molecular beams, one of them RPBE), the mean absolute error was 0.41 eV (46% of the mean size) in rev-vdW-DF2, 0.50 (55%) in r²SCAN+rVV10, 0.35 (39%) in optB88-vdW and 0.16 (18%) in RPBE. On average rev-vdW-DF2 put the 7 from the gas 0.56 eV (77%) too low, the 5 splittings on the surface 0.29 eV (31%) too low and the 3 recombinations 0.28 eV (22%) too high. In rev-vdW-DF2, 29 differences between them of over 0.2 eV (0.87 on average) were 58% off, and 86% had the right sign. So rev-vdW-DF2 missed our pass mark (0.2 eV and 25%, with differences under 50% off and 85% right in sign). RPBE met it. Trends between faces are barely tested. No measured case had a halogen, a precursor or a large ligand, or was on Mo or a silicide.", "In all 26 whole reactions that were checked against tabulated enthalpies (of metal halides, carbonyls and RuO₄), all four methods put the way from the gaseous precursor to the film too far uphill, by a mean 1.6 to 1.9 eV a molecule (47% to 57% of the mean size). Their spread doesn't show this error, and how it's shared among the steps is unknown.", "That check is of clean faces. Among spectators only two values were checked, water's binding among O on Ru and CO's barrier to burning among O on Rh (with 0.44 of a layer, against the measured 0.5), and the mean absolute error was 0.18 eV (20% of the mean size) in rev-vdW-DF2, 0.33 (37%) in r²SCAN+rVV10, 0.18 (21%) in optB88-vdW and 0.27 (30%) in RPBE. These are too few for a pass.", "A lower arrangement may exist. A fragment that is no step's reactant has seldom had such a start.", "Of 161 random states and tops on covered faces, a search twice as long from another seed found one lower by over 0.1 eV for 29 (18%), by 1.12 eV at most, and only a higher one for 25. It found one for 1 of the 2 that had none.", "In 14 random cases with no spin in the narrower cells, VASP's r²SCAN+rVV10 gave the saddles' heights over their two ends within 0.008 eV of this program's on average (1.0% of their mean size), and 0.04 eV at worst."], "outcome": "On the lowest proposed path DFT found no saddle, and its products relaxed straight back to the reactants. The path may rise further, so the barrier is a lower bound for it. The top is no stationary point: DFT relaxed it with its reacting coordinates held where PET-MAD's path was highest, and with springs on any other bond within the adsorbate that was about to part.", "top_above_the_reactants_eV": {"clean": {"rev-vdW-DF2": 0.43, "r²SCAN+rVV10": 0.47, "optB88-vdW": 0.45, "RPBE": 0.39}}, "top_above_the_free_molecule_eV": {"covered": {"rev-vdW-DF2": 0.68, "r²SCAN+rVV10": 0.52, "optB88-vdW": 0.76, "RPBE": 2.67, "range": "2.15 eV, 186% of their mean size (0.24 eV without RPBE)", "signs": "agree"}, "clean": {"rev-vdW-DF2": -1.08, "r²SCAN+rVV10": -1.23, "optB88-vdW": -1.03, "RPBE": -0.23}}, "rates": {"about": "By transition-state theory, at kT/h over the highest in free energy of the top and the two sides, with no tunnelling, diffusion or count of equivalent paths. Where two fragments meet, a constant is per site, and is to be multiplied by both coverages. The adsorbate's atoms vibrate harmonically on a rigid slab, with imaginary modes and those under 50 cm⁻¹ raised to that, which understates the entropy of what is loosely bound. They leave out the layer's own vibrations and the entropy of its arrangements. The products apart have no energy here, so no rise to them is counted.", "°C": [200, 300, 400], "from_the_gas": {"about": "Of an ideal gas that is trapped at every collision, and then either leaves or takes this step, on 15 sites a nm². It assumes a free way to where the path begins, which may be a ready hole in the layer, so the real chance may be orders of magnitude lower.", "collisions_per_site_and_s_at_10_Pa": [8400.0, 7600.0, 7000.0], "log10_chance_per_collision_if_the_way_in_is_free": {"rev-vdW-DF2": [-15.5, -14.0, -12.9], "r²SCAN+rVV10": [-13.7, -12.5, -11.7], "optB88-vdW": [-16.3, -14.7, -13.5], "RPBE": [-36.7, -31.5, -27.8], "range": [23.0, 19.0, 16.1], "range_without_RPBE": [2.6, 2.2, 1.8]}}}, "in_rev-vdW-DF2": {"apart": {"Al(CH3)2Cl*": "Al to 3 Al and 1 Ta; C to 1 Al; Cl to 2 Al", "CH3*": "C to 2 Al"}, "along_the_path": {"before": {"eV_against_the_top_on_the_structures_mesh": -0.08, "parting_Al1–C6_Å": 2.27, "bonded": "Al to 3 Al and 1 Ta; C to 1 Al; Cl to 2 Al"}, "top": {"eV_against_the_top_on_the_structures_mesh": 0.0, "parting_Al1–C6_Å": 2.83, "bonded": "Al to 4 Al and 1 Ta; C to 1 Al; Cl to 1 Al"}}, "at_the_top": {"bonds_to_the_slab_Å": {"Al1–Ta(s)": [2.75], "Al1–Al(s)": [2.8, 2.94, 3.03, 3.12], "C6–Al(s)": [2.07], "Cl10–Al(s)": [2.35]}, "own_bonds_Å": {"Al1–C2": 1.98, "Al1–Cl10": 2.37}, "bader_charge_e": -0.99, "bader_charges_e": {"Al1": 1.26, "C2": -0.68, "C6": -0.75, "Cl10": -0.88}, "work_function_eV": {"the_layer_alone": 5.16, "with_it": 4.78}, "wavenumbers_cm-1": "70 95 127 148 172 183 203 235 251 291 306 403 430 589 603 668 687 713 1192 1197 1388 1395 1404 1416 2922 2942 3002 3007 3027 3066", "to_the_nearest_spectators_Å": ["H9–Cl(l) 2.56", "Cl10–Cl(l) 2.99", "H7–Cl(l) 3.03"], "structure_Å": "Al1 0.00 0.00 0.53; C2 0.51 -0.08 2.44; H3 0.48 -1.14 2.76; H4 1.49 0.33 2.69; H5 -0.24 0.45 3.04; C6 -2.06 1.85 1.09; H7 -2.29 2.89 1.40; H8 -1.38 1.47 1.86; H9 -2.97 1.24 1.18; Cl10 -1.98 -1.22 0.98; Ta(s) 0.30 -0.07 -2.21; Al(s) 1.61 -2.18 -1.03; Al(s) -1.14 2.23 -0.72; Al(s) -1.25 -2.13 -1.06; Al(s) 1.70 2.10 -0.84; Cl(l) -5.04 2.72 0.90; Cl(l) -2.64 -3.94 2.04; Cl(l) -2.24 5.43 -0.24"}}, "notes": ["On the clean face, the Al–C distance is already 2.66 Å in the minimum before the saddle, which is past what counts as a bond.", "In rev-vdW-DF2, r²SCAN+rVV10, optB88-vdW, RPBE the reactant lies above the free molecule at this structure, so barriers and rates from that state mean little there."], "doubts": ["Some of these results are doubtful; see the notes after them."], "notes_on_the_results": {"doubts": ["Al(CH3)2Cl*, with the layer, moves an atom of the slab by about 2.0 Å, so it doesn't simply lie on the face as that was cut.", "In rev-vdW-DF2 3 of 5 starts of Al(CH3)2Cl* didn't stay as they were. The lowest of those bonded to a spectator, or changed or pushed off one, 1.19 eV below the given state, which may be short-lived.", "CH3*, with the layer, moves an atom of the slab by about 1.79 Å, so it doesn't simply lie on the face as that was cut.", "The top, with the layer, moves an atom of the slab by about 2.04 Å, so it doesn't simply lie on the face as that was cut."]}, "run_times": ["a search for a fragment's layers with the learned potential PET-MAD (108 atoms): 2,797 s on 16 vCPUs (AMD EPYC).", "anneals by molecular dynamics, and relaxations with a learned potential, and not DFT (96 atoms): 98 s on one shared H100.", "relaxations with a learned potential, and not DFT (96 atoms): 2 s on one shared H100.", "rev-vdW-DF2 relaxation of a slab in our DFT code, 5 runs (96 atoms): 122 to 380 s each on 16 vCPUs (AMD EPYC, Intel Xeon).", "rev-vdW-DF2 single point on a slab in our DFT code, with a search for lower electronic states, 3 runs (96 to 106 atoms): 73 to 329 s each on 16 vCPUs (AMD EPYC, Intel Xeon).", "a search for a fragment's poses with the learned potential PET-MAD (94 atoms): 876 s on 16 vCPUs (AMD EPYC).", "a search for a step's saddles with the learned potential PET-MAD, 3 runs (94 to 106 atoms): 531 to 1,630 s each on 16 vCPUs (AMD EPYC, Intel Xeon).", "a search for a fragment's poses among spectators with the learned potential PET-MAD (106 atoms): 1,219 s on 16 vCPUs (AMD EPYC).", "rev-vdW-DF2 search for a saddle and its ends in our DFT code, with the learned potential PET-MAD choosing the steps (106 atoms): 2,768 s on 16 vCPUs (Intel Xeon).", "r²SCAN+rVV10 single point on a slab in our DFT code, with a search for lower electronic states, 2 runs (96 to 106 atoms): 197 to 344 s each on 16 vCPUs (AMD EPYC, Intel Xeon).", "optB88-vdW single point on a slab in our DFT code, with a search for lower electronic states, 2 runs (96 to 106 atoms): 90 to 108 s each on 16 vCPUs (AMD EPYC, Intel Xeon).", "RPBE single point on a slab in our DFT code, with a search for lower electronic states, 2 runs (96 to 106 atoms): 45 to 106 s each on 16 vCPUs (AMD EPYC, Intel Xeon).", "rev-vdW-DF2 force constants of an adsorbate by finite differences in our DFT code, 2 runs (106 atoms): 527 to 880 s each on 16 vCPUs (AMD EPYC, Intel Xeon)."]}